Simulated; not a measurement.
{"formula": "Pd8CuSb2", "space_group": "Immm", "property": "Mössbauer parameters", "of": {"nucleus": "121Sb"}, "method": {"name": "r²SCAN", "program": "dft", "known_error": "In our tests its isomer shifts missed 16 measured ones by 0.5 mm/s on average, and its quadrupole couplings missed 83 measured ones of various elements, three of them Sb's, by 10% in the median."}, "notes": ["The parameters are for atoms at rest. Velocities are for the γ ray of 37.13 keV. The coupling is eQVzz, for the ground level's tabulated quadrupole moment Q of −543 mb (Stone, IAEA, INDC(NDS)-0833, 2021).", "The isomer shift is against InSb, from the density at the nucleus by a straight line that is fitted to the measured shifts of 16 sites. In our tests that line put InSb itself at +0.47 mm/s, and not at zero. How well it ranks similar crystals hasn't been tested.", "Spin–orbit coupling is left out, which can move the gradients at and beside Sb. In our tests it moved some heavy elements' by next to nothing, and Bi's in Bi₂Se₃ by over half."], "caution": "Some of these results are doubtful; see the notes after them.", "values": {"sites": {"Sb": {"isomer_shift_mm_per_s": 1.9, "quadrupole_coupling_mm_per_s": 1.19, "Vzz_1e21_V_per_m2": -2.72, "asymmetry": 0.52, "Vzz_axis": "along b"}}}, "structure": {"cell": {"a": 4.168, "b": 7.331, "c": 11.591}, "sites": [["Pd", "4g", 0, 0.2981, 0], ["Pd", "4i", 0, 0, 0.141], ["Pd", "8l", 0, 0.2303, 0.3431], ["Cu", "2b", 0, 0.5, 0.5], ["Sb", "4j", 0.5, 0, 0.3103]], "relaxed_in": "r²SCAN", "starting_structure": "a calculated one from the Alexandria database"}, "ground_state": {"method": "r²SCAN", "program": "dft", "energy_above_hull_meV_per_atom": 15, "magnetic_order": "none"}, "notes_on_the_results": {"notes": ["At Sb, a coarser mesh of k-points changes the quadrupole coupling by 0.14 mm/s.", "By Löwdin's projections, Sb's valence shell holds 1.53 s and 3.25 p electrons, of which the p orbital along the axis of Vzz holds 1.10 electrons, and the two across it 1.08 each on average. These counts move charge from anions to cations, so they compare only between sites with like neighbours, and to about 0.03 electron. In our tests an imbalance of under 0.2 electron followed the gradient poorly. In a few test crystals an s electron was worth about −19 mm/s of shift, and a p electron +1."]}, "run_times": {"this_property": ["r²SCAN single point with electric field gradients (11 atoms, 1,080 k-points): 19 s on 16 vCPUs (AMD EPYC).", "r²SCAN single point with electric field gradients (11 atoms, 540 k-points): 23 s on 4 vCPUs (AMD EPYC).", "r²SCAN single point (11 atoms, 540 k-points): 31 s on 4 vCPUs (AMD EPYC).", "Together these used 8.7 vCPU-minutes."]}}